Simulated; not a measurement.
{"kind": "a ferroelectric domain wall's energy and its barrier to moving", "material": "ZrO₂", "phase": "the polar orthorhombic phase (Pca2₁), with its long axis a, its polar and spacer layers of oxygen stacked along b, and its polar axis c. Its non-polar parent is taken as the cubic fluorite", "condition": "a bulk crystal strained across its polar axis, by +1.5% along a and 0% along b, with c relaxed, as in a film", "wall": "180° wall on (100), with the tetragonal pattern reversed and the polar layers in register", "domains": "B is A under the operation (a,b,−c) about a cation's site of the cubic fluorite. The tetragonal pattern is the oxygen columns' alternating shift along a.", "route": "As the wall moves, the threefold oxygens pass through the cations' plane, into the next tetrahedron along c.", "method": "Plane-wave PAW DFT at 0 K, with no applied field and no zero-point energy, in our DFT code, whose builds are named with the runs below. The main method is r²SCAN+rVV10, on whose forces the structures were relaxed. The periodic cell has 120 sites and two walls, and is 54 Å long. Its first two vectors are the single domain's, and its third was free, under that domain's own stress, so that the energies are enthalpies. The two domains were joined at a plane and relaxed, from 1 start. The learned potential PET-MAD then relaxed 15 shaken or shifted copies of one wall, and DFT tried 2 of the other forms that it found. The step is a climbing elastic band of 7 images, on which one wall moves by 2.68 Å to its next like place, everywhere at once. PET-MAD relaxed 4 starting paths, and DFT 1 of them, with steps that the potential proposed. For those starts and steps, a rough term for long-range electric fields was added to the potential. All that was done again in r²SCAN and PBEsol, each from its own relaxed crystal. The values in LDA and HSE06 are single points on the main method's structures, stretched to each one's own lattice, which tend to agree better than separate relaxations would. Our DFT code's energies are on a 4×4×1 k-mesh through Γ, where the relaxations had it shifted, at a cutoff of 540 eV (510 in HSE06). Its search for lower electronic states was on for each of those points, which were closed shells, without spin. A real wall moves far more easily, by small nuclei and with the help of heat.", "numerical_checks": "In a few early wurtzites and PbTiO₃, VASP's wall energies and barriers on the same structures lay within 3% of these. In 19 walls a search three times as wide changed no energy by over 0.1%, and lowered no barrier by over 3.4 mJ/m² (7%). In short cells of 17 wurtzites and PbTiO₃ the RPA's wall energies lay 3 to 14% over r²SCAN's, and its barriers within 9%. In AgI, CuI and CuBr its energies were 25 to 290% higher, and its barriers up to 41%. In nine fluorites its energies lay within 3%, but for the Pbca wall's, which were about 10 mJ/m² (35 to 71%) lower, and its barriers were up to 54% higher. In longer cells GaN's values moved by under 1%, and the energy and barrier of PbTiO₃'s 90° wall by 1.5 and 11%.", "series": ["The 180° wall on (100), with the tetragonal pattern reversed and the polar layers in register, moving so that the threefold oxygens pass through the cations' plane, into the next tetrahedron along c, in bulk ZrO₂ that is strained across its polar axis, changing the strain along a"], "lab_check": "No measured wall energy, barrier or binding energy was found for HfO₂ or ZrO₂, so these values are unchecked. Of the first twelve 180° walls calculated in Hf₀.₅Zr₀.₅O₂, the main method's lowest is the one that is locally Pbca, which is the one that has been imaged (PMC8814215). That is a weak test, since earlier calculations agree. A preprint's line scans find more La at two of HfO₂'s walls than in the domains (arXiv:2603.15041), and our mark, set beforehand, was that La paired with a vacancy binds by over 0.05 eV at more than half of the walls. It does so at four of the six that were calculated, one of them by only 0.07 eV, and the other two give no binding, since the vacancy hops. That too is weak, as it tests only a sign, and our rule for telling a hop was settled after those runs.", "wall_energy_mJ_per_m2": {"r²SCAN+rVV10": 260.9, "r²SCAN": 289.4, "PBEsol": 257.2, "LDA": 247.2, "HSE06": 321.7}, "energy_of_the_higher_form_that_the_plain_join_relaxed_to_mJ_per_m2": {"r²SCAN+rVV10": 276.0, "LDA": 265.9, "HSE06": 334.2}, "barrier_to_one_step_mJ_per_m2": {"r²SCAN+rVV10": 21.7, "r²SCAN": 21.1, "PBEsol": 24.8, "LDA": 29.2, "HSE06": 24.2}, "agreement": "The methods agree on the sign of the wall's energy, and span 23% of the largest value. The methods agree on the sign of the barrier, and span 28% of the largest value.", "frame": "The wall lies in the xy plane, with the domain A above it and B below, and a step moves it upwards, so that B grows. From the non-polar parent, A's cations are shifted against its anions towards +x, and B's towards −x, and at a 90° wall both towards +z as well. A row is a line of atoms along x.", "in_r²SCAN+rVV10": {"single_domain": {"lattice_Å": {"a": 5.35, "b": 5.06, "c": 5.062}, "tensile_stress_GPa": {"a": 4.9, "b": 1.5, "c": 0.0}, "change_of_polarisation_as_the_wall_passes_by_Berry_phases_µC_per_cm2": 135.3}, "expansion_across_the_wall_pm": -7, "offset_of_A's_cation_lattice_from_B's_along_x_and_y_pm": [-19, 0], "rows_across_the_wall": {"columns": "element, height above the wall (Å), shift along x (Å) from the middle of its four cations in the cubic parent", "rows": ["O -8.0 0.573", "O -8.0 -0.001", "O -5.3 0.589", "O -5.3 -0.003", "O -2.7 0.665", "O -2.7 -0.018", "O 0.0 -1.265", "O 0.0 0.000", "O 2.7 -0.665", "O 2.7 0.017", "O 5.4 -0.589", "O 5.4 0.003", "O 8.0 -0.573", "O 8.0 0.001"]}, "bonds_and_charges": {"about": "An ion's neighbours are the counter-ions within 1.27 times the mean of its three shortest bonds.", "in_a_domain": {"Zr": {"ions_by_number_of_neighbours": {"7": 4}, "shortest_mean_longest_bond_Å": [2.037, 2.168, 2.286], "least_and_most_Bader_charge": [2.69, 2.69]}, "O": {"least_and_most_Bader_charge": [-1.35, -1.34]}}, "within_2.9_Å_of_the_wall": {"O": {"least_and_most_Bader_charge": [-1.36, -1.32]}, "Zr": {"ions_by_number_of_neighbours": {"7": 4}, "shortest_mean_longest_bond_Å": [2.025, 2.179, 2.359], "least_and_most_Bader_charge": [2.68, 2.68]}}, "the_same_at_the_top_of_the_step": {"Zr": {"ions_by_number_of_neighbours": {"6": 1, "7": 3}, "shortest_mean_longest_bond_Å": [2.013, 2.169, 2.346], "least_and_most_Bader_charge": [2.68, 2.69]}, "O": {"least_and_most_Bader_charge": [-1.35, -1.32]}}}, "step": {"wall's_area_in_the_cell_Å2": 25.6, "images'_energies_meV": [0, 11, 29, 35, 31, 35, 29, 10, 0], "share_of_the_step's_dipole_by_formal_charges": [0.0, 0.12, 0.23, 0.31, 0.51, 0.69, 0.78, 0.9, 1.0], "furthest_move": "O, by 0.70 Å", "order": "The cell's 2 moving rows go partly out of step.", "field_that_would_tilt_every_image_below_the_start_to_first_order_MV_per_cm": 2.2}}, "in_r²SCAN": {"lattice_Å": {"a": 5.365, "b": 5.072, "c": 5.079}, "tensile_stress_GPa": {"a": 4.5, "b": 1.4, "c": 0.0}, "change_of_polarisation_as_the_wall_passes_by_Berry_phases_µC_per_cm2": 139.7}, "in_PBEsol": {"lattice_Å": {"a": 5.335, "b": 5.05, "c": 5.048}, "tensile_stress_GPa": {"a": 4.7, "b": 1.5, "c": 0.0}, "change_of_polarisation_as_the_wall_passes_by_Berry_phases_µC_per_cm2": 134.8}, "band_edges": {"about": "On the k-mesh, with the potentials lined up in the middles of the domains.", "r²SCAN+rVV10": {"gap_of_a_single_domain_eV": 4.372, "gap_of_the_cell_with_walls_eV": 4.112, "shifts_of_its_valence_and_conduction_edges_eV": [0.18, -0.08]}, "HSE06": {"gap_of_a_single_domain_eV": 5.491, "gap_of_the_cell_with_walls_eV": 5.226, "shifts_of_its_valence_and_conduction_edges_eV": [0.18, -0.09]}}, "structure_in_r²SCAN+rVV10": {"about": "The atoms within 5.5 Å of the plane where the domains were joined, in Å.", "cell": [[5.062, 0.0, 0.0], [0.0, 5.06, 0.0], [-0.068, -0.079, 53.358]], "atoms": ["Zr 0.094 -0.080 -5.145", "Zr 2.620 2.625 -5.485", "O 1.356 3.605 -3.889", "O 3.887 3.615 -4.084", "O -0.575 0.904 -3.321", "O 1.940 0.911 -4.614", "Zr 0.099 2.629 -2.475", "Zr 2.621 -0.084 -2.815", "O 1.343 4.030 -1.256", "O 3.875 3.976 -1.400", "O -0.463 1.683 -0.601", "O 1.985 1.665 -1.968", "Zr 0.114 -0.103 0.178", "Zr 2.610 2.613 -0.156", "O 1.258 3.394 1.339", "O 3.789 3.709 1.339", "O 0.247 0.764 2.083", "O 2.269 0.764 0.594", "Zr -0.095 2.613 2.834", "Zr 2.401 -0.103 2.500", "O 1.172 4.029 3.933", "O 3.702 3.975 4.078", "O 0.531 1.664 4.646", "O 2.979 1.682 3.279", "Zr -0.105 -0.084 5.493", "Zr 2.416 2.628 5.152"]}, "run_times": ["r²SCAN+rVV10 relaxation of the unit cell in our DFT code, with starts or steps proposed by the learned potential PET-MAD, and its Berry phases, 2 runs (12 atoms): 42 to 151 s each on 8 vCPUs (AMD EPYC, Intel Xeon).", "r²SCAN+rVV10 relaxations and elastic bands of a clean wall in our DFT code, with starts or steps proposed by the learned potential PET-MAD and a rough term for long-range fields (120 atoms): 2,525 s on 16 vCPUs (AMD EPYC).", "r²SCAN+rVV10 single points in our DFT code, with a search for lower electronic states (120 atoms): 1,607 s on 16 vCPUs (AMD EPYC 9755).", "LDA relaxation of the unit cell in our DFT code, with starts or steps proposed by the learned potential PET-MAD, and its Berry phases, 2 runs (12 atoms): 42 to 64 s each on 8 vCPUs (AMD EPYC, Intel Xeon).", "LDA single points in our DFT code, with a search for lower electronic states (120 atoms): 150 s on 16 vCPUs (AMD EPYC).", "HSE06 relaxation of the unit cell in our DFT code, with starts or steps proposed by the learned potential PET-MAD, 2 runs (12 atoms): 51 to 74 s each on 8 vCPUs (AMD EPYC, Intel Xeon).", "HSE06 single points in our DFT code, with a search for lower electronic states (120 atoms): 3,574 s on 32 vCPUs (AMD EPYC).", "r²SCAN relaxation of the unit cell in our DFT code, with starts or steps proposed by the learned potential PET-MAD, and its Berry phases, 2 runs (12 atoms): 49 to 148 s each on 8 vCPUs (AMD EPYC, Intel Xeon).", "r²SCAN relaxations and elastic bands of a clean wall in our DFT code, with starts or steps proposed by the learned potential PET-MAD and a rough term for long-range fields (120 atoms): 2,065 s on 16 vCPUs (AMD EPYC).", "r²SCAN single points in our DFT code, with a search for lower electronic states (120 atoms): 657 s on 16 vCPUs (AMD EPYC).", "PBEsol relaxation of the unit cell in our DFT code, with starts or steps proposed by the learned potential PET-MAD, and its Berry phases, 2 runs (12 atoms): 51 to 102 s each on 8 vCPUs (AMD EPYC, Intel Xeon).", "PBEsol relaxations and elastic bands of a clean wall in our DFT code, with starts or steps proposed by the learned potential PET-MAD and a rough term for long-range fields (120 atoms): 5,917 s on 16 vCPUs (Intel Xeon).", "PBEsol elastic band in our DFT code, repeated with more images, with starts or steps proposed by the learned potential PET-MAD (120 atoms): 2,986 s on 16 vCPUs (Intel Xeon).", "PBEsol single points in our DFT code, with a search for lower electronic states (120 atoms): 278 s on 16 vCPUs (Intel Xeon)."]}